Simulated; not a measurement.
{"formula": "SrSb5", "space_group": "C2/m", "property": "relaxed structure and formation energy", "method": {"name": "r²SCAN+rVV10", "program": "dft"}, "notes": ["A learned potential took the relaxation's first steps, and DFT finished it. No distortion of lower symmetry was looked for, except any that an order of spins or orbitals brings, so the crystal may be unstable against one.", "The values with spin–orbit coupling rest on a further run, with no atom moved. All the others leave it out.", "The hull is built from a list of measured and predicted phases of these elements, in the same method. Most of those were relaxed by a learned potential and then loosely by DFT, which in a few left the potential's cell as it was.", "The states at the Fermi level are averaged over about 0.1 eV.", "A label such as Sb1 counts that element's sites, in the structure's order.", "The formation energy is relative to fcc Sr (ferromagnetic in r²SCAN+rVV10, unlike the real metal; the moments lower that metal by about 8 meV per Sr atom) and rhombohedral Sb.", "Our list of phases has no other structure of this formula, so none was compared."], "structure": {"cell": {"a": 13.54, "b": 4.43, "c": 6.599, "beta": 113.61}, "sites": [["Sr", "2a", 0, 0, 0], ["Sb", "2c", 0, 0, 0.5], ["Sb", "4i", 0.3271, 0, 0.1061], ["Sb", "4i", 0.337, 0, 0.5477]], "relaxed_in": "r²SCAN+rVV10", "before_relaxation": {"source": "a calculated one from the Alexandria database", "space_group": "C2/m", "cell": {"a": 13.824, "b": 4.438, "c": 6.659, "beta": 114.09}, "sites": [["Sr", "2a", 0, 0, 0], ["Sb", "2c", 0, 0, 0.5], ["Sb", "4i", 0.3288, 0, 0.1085], ["Sb", "4i", 0.3378, 0, 0.5515]]}}, "values": {"formation_energy_eV_per_atom": -0.308, "energy_above_hull_meV_per_atom": 101, "cohesive_energy_eV_per_atom": 2.96, "band_gap_eV": 0.0, "states_at_fermi_level_per_eV_per_atom": 0.37, "unenhanced_sommerfeld_coefficient_mJ_per_K2_per_mol_of_atoms": 0.87, "density_g_per_cm3": 6.38, "volume_Å3_per_atom": 30.23, "magnetic_order": "none", "formation_energy_with_spin_orbit_eV_per_atom": -0.307, "band_gap_with_spin_orbit_eV": 0.0, "states_at_fermi_level_with_spin_orbit_per_eV_per_atom": 0.38, "dimensions_of_bonding": 3, "is_polar": false, "nearest_neighbours_Å": {"Sb–Sb": 2.86, "Sr–Sb": 3.3}, "neighbours": {"Sr": "10 Sb (2 at 3.30, 4 at 3.49 and 4 at 3.66 Å) [2 more Sb at 4.20 Å]", "Sb1": "8 Sb (4 at 3.23 and 4 at 3.50 Å) and 2 Sr at 3.30 Å", "Sb2": "5 Sb (1 at 2.86, 2 at 2.98 and 2 at 3.50 Å) and 2 Sr at 3.49 Å", "Sb3": "5 Sb (1 at 2.86, 2 at 3.11 and 2 at 3.23 Å) and 2 Sr at 3.66 Å"}, "lowest_mixture_of_other_formulas": [{"formula": "SrSb2", "space_group": "P2_1/m", "share_of_atoms": 0.5, "formation_energy_eV_per_atom": -0.818, "structure_is_from": "the Materials Project"}, {"formula": "Sb", "share_of_atoms": 0.5}], "energy_above_that_mixture_meV_per_atom": 101}, "notes_on_the_results": {"notes": ["No lower state came from starting with parallel or opposed spins."], "on_the_method": {"known_error": "On compounds with a large volume per atom in our tests, it missed measured formation enthalpies by 0.06 eV per atom and volumes by 1.7% on average. Its competing phases and elements may have used any of our builds. Put on one zero, their energies agreed within 0.13 meV per atom in nine of ten, but about one magnetic run in fifty ended in another state."}}, "run_times": {"relaxation_and_ground_state": ["The learned potential PET-MAD, first guess at the structure, which DFT may not use (6 atoms): 13 s on 4 vCPUs (Intel Xeon).", "r²SCAN+rVV10 single point, 5 runs (6 atoms): from 13 s (192 k-points, light settings) to 19 s (240 k-points, light settings) on 4 vCPUs (Intel Xeon), summing to 78 s.", "r²SCAN+rVV10 single point, 7 runs: from 6 s (6 atoms, 192 k-points, spin-polarised, light settings) to 32 s (12 atoms, 96 k-points, spin-polarised, light settings) on 16 vCPUs (Intel Xeon), summing to 1.8 min.", "r²SCAN+rVV10 relaxation, 2 runs (6 atoms, 8 steps): 20 s (225 k-points) and 49 s (480 k-points) on 16 vCPUs (Intel Xeon).", "r²SCAN+rVV10 single point with band energies (6 atoms, 270 k-points, bands at 368 k-points): 15 s on 16 vCPUs (Intel Xeon).", "r²SCAN+rVV10 single point with density of states (6 atoms, 135 k-points, 1,080-point k-mesh for the density of states): 8 s on 16 vCPUs (Intel Xeon).", "r²SCAN+rVV10+SOC single point with density of states (6 atoms, 135 k-points, 1,080-point k-mesh for the density of states): 53 s on 16 vCPUs (Intel Xeon).", "Together these used 74 vCPU-minutes."]}}